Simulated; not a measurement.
{"material": "amorphous Al₀.₈Tm₀.₂O₁.₅ on GaAs", "family": "amorphous insulators on silicon, germanium and other cubic channels", "design": {"channel": "GaAs", "host": "Al", "guest": "Tm", "share": 0.2, "nitrogen": 0}, "what": "one periodic stack of amorphous Al₀.₈Tm₀.₂O₁.₅ and GaAs(001), with two interfaces", "formula": "Al48Ga48Tm12As40O102", "method": "A stack is periodic, with two abrupt interfaces on GaAs(001), and has no native oxide, interlayer, hydrogen or fixed charge. Both of the channel's faces end in Ga. The insulator has just enough extra anions to take the electrons of the faces' cut bonds. The insulator was melted and quenched between the faces by the learned potential PET-MAD, with every mass set to 25 u, under restraints that keep the channel whole, its back bonds free of anions, the anions apart and the film unpolarised. Then r²SCAN relaxed it for up to about eight steps at one k-point, with the channel's inner planes held, and lined up the two sides by the potentials at their atoms. The insulator's edges are medians over 6 cells of the glass alone, which PET-MAD quenched and r²SCAN relaxed. They are from PBE0 with 1/ε∞ of exact exchange, in one snapshot of PET-MAD's zero-point and 300 K vibrations. The channel's edges are HSE06's at r²SCAN's lattice, with the valence edge raised as spin–orbit coupling raises r²SCAN's. The code is our DFT code, but for the channel's lattice and spin–orbit shift and the glass's ε∞, which are VASP's.", "check_against_measurements": {"summary": "This method failed its check, against internal photoemission from one group on 12 channels and photoemission from seven groups on silicon. Between channels, a change in the insulator's conduction edge over the channel's valence edge was 0.68 eV off (root mean square), where 0.5 was allowed and predicting no change gives 0.70. A change of insulator was 0.69 eV off for electrons, against 0.64, and 0.87 for holes, against 0.92. Without silica, both were about twice as far off as predicting no change. Against internal photoemission, the conduction edges of insulators other than silica lay 0.5 eV too low on silicon, on average, and 0.5 eV too high on germanium. Barriers for holes were 0.7 eV too high on average, and Al₂O₃'s and HfO₂'s on silicon 0.9 to 2.3 eV too high. Nine of the alloy channels weren't compared, SiGe among them. The channel's gap, which the barrier for electrons subtracts, is unchecked, as are the density, the permittivity and the bonds.", "properties": {}}, "known_limit": "Where our DFT code holds a lanthanide's 4f shell in the core, it uses pslibrary's PAW files with an added f projector. That projector was set by agreement with VASP, so a repeat in VASP isn't wholly independent.", "caveats": ["The potential feels no long-range field, and it sets where the ions near the interface end up, and so the interface's dipole. Melting eight pairs again in r²SCAN moved their mean barriers by up to 0.7 eV, and the standard errors leave that out.", "A stack has a gap if r²SCAN gives it over 0.3 eV at its one k-point. The others are averaged in, and the mean is unsound if they are the majority.", "The learned potential treated Tm as Lu. DFT has Tm with its 4f shell in the core, so the edges leave out any 4f levels.", "By our own rule, a cell is partly crystallised if its cations' strongest Bragg peak is over half a perfect crystal's. Glassy ones have 0.15 to 0.4 of it, and some lie between.", "The hybrid's gaps of these glasses can miss those of real films by about 2 eV either way. Silica's is 9.9 eV against a measured 8.9 (Afanas'ev and Stesmans, 2000)."], "against_photoemission": "This very pair wasn't compared. In the check's Al₂O₃ on GaAs, the insulator's conduction edge over the channel's valence edge is 0.12 eV below one group's measured value, and the barrier for holes is 1.19 eV above what follows from that group's gap of the insulator. This design may miss by another amount.", "this_stack": {"electron_barrier_ev": 2.697, "hole_barrier_ev": 2.987, "r2scan_gap_at_one_k_point_ev": 1.759}, "mean_of_all_stacks": {"electron_barrier_ev": 2.461, "hole_barrier_ev": 3.223, "percent_with_a_gap": 100.0}, "partly_crystallised": false, "strongest_bragg_peak_of_the_cations": 0.227, "mean_atom_of_the_channel_faces": {"bonds_to_insulator_anions": 2.0, "bonds_to_insulator_cations": 0.312, "bonds_along_the_face": 0.0, "share_with_under_four_bonds": 0.0}, "largest_force_left_ev_angstrom": 0.069, "quench_ps": 13.8, "structure_from_learned_potential": {"lattice_angstrom": [[11.336, 0.0, 0.0], [0.0, 11.336, 0.0], [0.0, 0.0, 32.226]], "sites_fractional": [["Ga", 0.0385, 0.0258, 0.4401], ["Ga", 0.2637, 0.2479, 0.4389], ["Ga", 0.9844, 0.5146, 0.4467], ["Ga", 0.2719, 0.7869, 0.435], ["Ga", 0.4889, 0.9966, 0.4401], ["Ga", 0.7788, 0.2921, 0.4321], ["Ga", 0.4879, 0.5235, 0.4347], ["Ga", 0.7296, 0.7162, 0.4438], ["As", 0.1269, 0.3867, 0.4034], ["As", 0.3836, 0.1285, 0.3922], ["As", 0.1249, 0.8823, 0.3905], ["As", 0.367, 0.6395, 0.3911], ["As", 0.6175, 0.3845, 0.3948], ["As", 0.8854, 0.1315, 0.3988], ["As", 0.6302, 0.8741, 0.4009], ["As", 0.8744, 0.6293, 0.3959], ["Ga", 0.0077, 0.2576, 0.3538], ["Ga", 0.2558, 0.005, 0.3496], ["Ga", 0.9996, 0.7521, 0.3508], ["Ga", 0.2441, 0.4997, 0.3524], ["Ga", 0.5039, 0.2532, 0.3502], ["Ga", 0.7527, 0.0006, 0.3545], ["Ga", 0.5089, 0.7572, 0.3515], ["Ga", 0.7495, 0.5039, 0.3513], ["As", 0.125, 0.125, 0.3078], ["As", 0.375, 0.375, 0.3078], ["As", 0.125, 0.625, 0.3078], ["As", 0.375, 0.875, 0.3078], ["As", 0.625, 0.125, 0.3078], ["As", 0.875, 0.375, 0.3078], ["As", 0.625, 0.625, 0.3078], ["As", 0.875, 0.875, 0.3078], ["Ga", 0.0, 0.0, 0.2638], ["Ga", 0.25, 0.25, 0.2638], ["Ga", 0.0, 0.5, 0.2638], ["Ga", 0.25, 0.75, 0.2638], ["Ga", 0.5, 0.0, 0.2638], ["Ga", 0.75, 0.25, 0.2638], ["Ga", 0.5, 0.5, 0.2638], ["Ga", 0.75, 0.75, 0.2638], ["As", 0.125, 0.375, 0.2199], ["As", 0.375, 0.125, 0.2199], ["As", 0.125, 0.875, 0.2199], ["As", 0.375, 0.625, 0.2199], ["As", 0.625, 0.375, 0.2199], ["As", 0.875, 0.125, 0.2199], ["As", 0.625, 0.875, 0.2199], ["As", 0.875, 0.625, 0.2199], ["Ga", 0.0, 0.25, 0.1759], ["Ga", 0.25, 0.0, 0.1759], ["Ga", 0.0, 0.75, 0.1759], ["Ga", 0.25, 0.5, 0.1759], ["Ga", 0.5, 0.25, 0.1759], ["Ga", 0.75, 0.0, 0.1759], ["Ga", 0.5, 0.75, 0.1759], ["Ga", 0.75, 0.5, 0.1759], ["As", 0.125, 0.125, 0.1319], ["As", 0.375, 0.375, 0.1319], ["As", 0.125, 0.625, 0.1319], ["As", 0.375, 0.875, 0.1319], ["As", 0.625, 0.125, 0.1319], ["As", 0.875, 0.375, 0.1319], ["As", 0.625, 0.625, 0.1319], ["As", 0.875, 0.875, 0.1319], ["Ga", 0.9996, 0.0043, 0.0888], ["Ga", 0.2458, 0.2489, 0.0834], ["Ga", 0.0059, 0.4966, 0.0875], ["Ga", 0.2516, 0.7527, 0.0887], ["Ga", 0.4967, 0.9973, 0.086], ["Ga", 0.747, 0.2516, 0.0902], ["Ga", 0.4972, 0.4996, 0.0886], ["Ga", 0.7518, 0.7503, 0.0886], ["As", 0.1165, 0.3806, 0.0352], ["As", 0.3612, 0.109, 0.0393], ["As", 0.125, 0.8788, 0.0474], ["As", 0.3806, 0.6315, 0.0447], ["As", 0.6119, 0.3616, 0.0464], ["As", 0.8871, 0.1493, 0.0467], ["As", 0.6328, 0.8727, 0.0421], ["As", 0.8812, 0.6262, 0.0462], ["Ga", 0.9481, 0.301, 0.989], ["Ga", 0.2201, 0.9953, 0.9916], ["Ga", 0.0176, 0.7425, 0.0044], ["Ga", 0.2415, 0.528, 0.9999], ["Ga", 0.5115, 0.2091, 0.001], ["Ga", 0.7576, 0.0242, 0.0104], ["Ga", 0.533, 0.7203, 0.9997], ["Ga", 0.747, 0.4934, 0.0127], ["O", 0.0152, 0.1039, 0.8], ["O", 0.6048, 0.7415, 0.719], ["O", 0.24, 0.452, 0.522], ["Al", 0.2361, 0.0054, 0.4884], ["O", 0.7498, 0.6742, 0.5013], ["O", 0.0469, 0.8726, 0.838], ["O", 0.7704, 0.4955, 0.7712], ["Al", 0.431, 0.7023, 0.587], ["O", 0.7043, 0.8805, 0.5588], ["Al", 0.4619, 0.196, 0.894], ["O", 0.7195, 0.2556, 0.4833], ["O", 0.0691, 0.4114, 0.592], ["O", 0.6737, 0.5339, 0.61], ["Tm", 0.1521, 0.87, 0.6721], ["Al", 0.1805, 0.7738, 0.9466], ["Al", 0.6856, 0.0703, 0.9342], ["O", 0.2493, 0.3766, 0.7383], ["O", 0.8936, 0.5902, 0.8365], ["Al", 0.0403, 0.3728, 0.6458], ["O", 0.5931, 0.6308, 0.4554], ["O", 0.6144, 0.0157, 0.7607], ["Al", 0.4236, 0.3951, 0.9341], ["Tm", 0.5812, 0.5428, 0.7426], ["Al", 0.4783, 0.2467, 0.7299], ["Tm", 0.7157, 0.724, 0.5973], ["Tm", 0.6782, 0.1526, 0.8306], ["O", 0.8228, 0.4029, 0.9735], ["Tm", 0.7978, 0.8062, 0.7043], ["Al", 0.4142, 0.0331, 0.8388], ["O", 0.4409, 0.3182, 0.6817], ["O", 0.1378, 0.8043, 0.5555], ["O", 0.1307, 0.4726, 0.8581], ["O", 0.3262, 0.488, 0.9555], ["O", 0.5218, 0.7168, 0.9401], ["Al", 0.5469, 0.8088, 0.674], ["O", 0.2015, 0.3219, 0.6571], ["O", 0.8771, 0.4059, 0.6327], ["Tm", 0.2535, 0.446, 0.5922], ["Al", 0.5935, 0.3143, 0.6668], ["Al", 0.8896, 0.6504, 0.5255], ["O", 0.6901, 0.7571, 0.8479], ["O", 0.0553, 0.7465, 0.6342], ["Al", 0.3081, 0.4078, 0.6882], ["Al", 0.0043, 0.8018, 0.5864], ["O", 0.3386, 0.51, 0.8189], ["O", 0.568, 0.4463, 0.9253], ["Tm", 0.6036, 0.8151, 0.7888], ["O", 0.3111, 0.6206, 0.569], ["Al", 0.6058, 0.599, 0.5107], ["Al", 0.2749, 0.8905, 0.7744], ["O", 0.4643, 0.058, 0.6072], ["Tm", 0.7486, 0.3637, 0.9098], ["O", 0.0998, 0.0833, 0.9719], ["Al", 0.7166, 0.1103, 0.7351], ["O", 0.4087, 0.5419, 0.7167], ["Al", 0.2918, 0.5977, 0.5152], ["O", 0.7606, 0.3245, 0.8446], ["O", 0.1454, 0.8966, 0.7447], ["O", 0.0486, 0.5026, 0.6761], ["Al", 0.0265, 0.5112, 0.8227], ["O", 0.6279, 0.1036, 0.9836], ["O", 0.169, 0.1233, 0.46], ["Al", 0.2677, 0.8888, 0.5685], ["Al", 0.4761, 0.0004, 0.7349], ["O", 0.4951, 0.365, 0.7651], ["Tm", 0.4597, 0.8654, 0.9025], ["O", 0.5678, 0.0374, 0.4868], ["Al", 0.2663, 0.4049, 0.8535], ["O", 0.1501, 0.6548, 0.9803], ["Al", 0.6155, 0.591, 0.9348], ["Al", 0.8441, 0.9302, 0.5409], ["Al", 0.0078, 0.8497, 0.8979], ["O", 0.9408, 0.9508, 0.5877], ["O", 0.3527, 0.7566, 0.8599], ["O", 0.1046, 0.9203, 0.4805], ["O", 0.3705, 0.3368, 0.8867], ["O", 0.7974, 0.1213, 0.6281], ["O", 0.3456, 0.9226, 0.4584], ["O", 0.6558, 0.131, 0.553], ["O", 0.1466, 0.7691, 0.8938], ["O", 0.4003, 0.05, 0.8948], ["O", 0.7444, 0.5677, 0.9054], ["Al", 0.7008, 0.112, 0.5018], ["O", 0.4478, 0.7147, 0.6445], ["Al", 0.974, 0.088, 0.9413], ["O", 0.9955, 0.7461, 0.7125], ["O", 0.6442, 0.1888, 0.9012], ["O", 0.8653, 0.4078, 0.4627], ["O", 0.2641, 0.3003, 0.813], ["O", 0.5577, 0.6535, 0.5594], ["O", 0.998, 0.0114, 0.8947], ["Al", 0.371, 0.0054, 0.6435], ["O", 0.6262, 0.3082, 0.6134], ["O", 0.6807, 0.8297, 0.6491], ["O", 0.4548, 0.2481, 0.9493], ["Al", 0.7855, 0.3799, 0.513], ["O", 0.8318, 0.6371, 0.6667], ["O", 0.2508, 0.0635, 0.6708], ["O", 0.0294, 0.8291, 0.9545], ["O", 0.8307, 0.0307, 0.5005], ["O", 0.8062, 0.004, 0.8431], ["O", 0.0057, 0.9855, 0.6706], ["O", 0.9349, 0.8113, 0.5211], ["O", 0.2784, 0.0153, 0.5384], ["O", 0.3011, 0.5218, 0.6489], ["O", 0.8272, 0.0305, 0.9556], ["Tm", 0.5358, 0.983, 0.5559], ["O", 0.8193, 0.0002, 0.7228], ["Al", 0.7417, 0.8866, 0.8727], ["O", 0.0836, 0.1801, 0.7212], ["O", 0.412, 0.8335, 0.5604], ["Al", 0.1188, 0.7202, 0.748], ["Al", 0.919, 0.4089, 0.5795], ["Al", 0.8151, 0.3579, 0.7939], ["Al", 0.5883, 0.4331, 0.5795], ["Al", 0.801, 0.6666, 0.8701], ["O", 0.3981, 0.1269, 0.7452], ["O", 0.9721, 0.3797, 0.7974], ["Al", 0.1507, 0.1775, 0.6715], ["O", 0.8928, 0.689, 0.5803], ["O", 0.2307, 0.7143, 0.7058], ["O", 0.2284, 0.7117, 0.4851], ["O", 0.6449, 0.9376, 0.9113], ["O", 0.9315, 0.2381, 0.9362], ["Al", 0.3483, 0.3981, 0.7793], ["O", 0.8268, 0.2951, 0.5591], ["O", 0.4327, 0.5341, 0.4928], ["Al", 0.2036, 0.8231, 0.8461], ["O", 0.3782, 0.2891, 0.4753], ["O", 0.4375, 0.3964, 0.5663], ["Tm", 0.1115, 0.2643, 0.7778], ["Al", 0.7666, 0.5, 0.6525], ["O", 0.4907, 0.1707, 0.8377], ["O", 0.2759, 0.9618, 0.8236], ["O", 0.0267, 0.2016, 0.6379], ["O", 0.0304, 0.6119, 0.7776], ["O", 0.7902, 0.7469, 0.7677], ["Al", 0.9917, 0.6417, 0.6694], ["O", 0.6498, 0.6037, 0.9879], ["O", 0.2339, 0.7418, 0.7942], ["Al", 0.3711, 0.6614, 0.8167], ["O", 0.6639, 0.4405, 0.688], ["Al", 0.0832, 0.7777, 0.5031], ["O", 0.291, 0.8781, 0.9563], ["Al", 0.3834, 0.3905, 0.5142], ["Al", 0.3453, 0.6376, 0.6807], ["Al", 0.9381, 0.0676, 0.6301], ["O", 0.0106, 0.6322, 0.4876], ["Al", 0.7311, 0.2054, 0.5914], ["O", 0.5082, 0.6555, 0.7929], ["Al", 0.8651, 0.62, 0.7811], ["O", 0.5278, 0.9272, 0.8388], ["O", 0.7649, 0.218, 0.7724], ["Tm", 0.9991, 0.0233, 0.7378], ["O", 0.4192, 0.8789, 0.7607], ["O", 0.8781, 0.4956, 0.537], ["Al", 0.9698, 0.0107, 0.8398], ["O", 0.4677, 0.942, 0.6834], ["O", 0.274, 0.8917, 0.6227], ["O", 0.8631, 0.7969, 0.8921], ["O", 0.6164, 0.1983, 0.7046], ["O", 0.6462, 0.4511, 0.5268]]}, "structure_after_r2scan": {"lattice_angstrom": [[11.336, 0.0, 0.0], [0.0, 11.336, 0.0], [0.0, 0.0, 32.226]], "sites_fractional": [["Ga", 0.0367, 0.0178, 0.4406], ["Ga", 0.2608, 0.2391, 0.4389], ["Ga", 0.9826, 0.5059, 0.4469], ["Ga", 0.2701, 0.7785, 0.435], ["Ga", 0.4872, 0.9903, 0.4391], ["Ga", 0.7777, 0.2843, 0.4317], ["Ga", 0.4875, 0.5173, 0.434], ["Ga", 0.7268, 0.7102, 0.4447], ["As", 0.1265, 0.3815, 0.4037], ["As", 0.3818, 0.1238, 0.3917], ["As", 0.1236, 0.8763, 0.3906], ["As", 0.3666, 0.6342, 0.3908], ["As", 0.6171, 0.3798, 0.3949], ["As", 0.8859, 0.1262, 0.3986], ["As", 0.6297, 0.8692, 0.4007], ["As", 0.8728, 0.6249, 0.3965], ["Ga", 0.0069, 0.2551, 0.3538], ["Ga", 0.2528, 0.0016, 0.3497], ["Ga", 0.9963, 0.7484, 0.3509], ["Ga", 0.2424, 0.4965, 0.3523], ["Ga", 0.5018, 0.2508, 0.3502], ["Ga", 0.7514, 0.9984, 0.3545], ["Ga", 0.5072, 0.7547, 0.3515], ["Ga", 0.7479, 0.5016, 0.3515], ["As", 0.125, 0.125, 0.3078], ["As", 0.375, 0.375, 0.3078], ["As", 0.125, 0.625, 0.3078], ["As", 0.375, 0.875, 0.3078], ["As", 0.625, 0.125, 0.3078], ["As", 0.875, 0.375, 0.3078], ["As", 0.625, 0.625, 0.3078], ["As", 0.875, 0.875, 0.3078], ["Ga", 0.0, 0.0, 0.2638], ["Ga", 0.25, 0.25, 0.2638], ["Ga", 0.0, 0.5, 0.2638], ["Ga", 0.25, 0.75, 0.2638], ["Ga", 0.5, 0.0, 0.2638], ["Ga", 0.75, 0.25, 0.2638], ["Ga", 0.5, 0.5, 0.2638], ["Ga", 0.75, 0.75, 0.2638], ["As", 0.125, 0.375, 0.2199], ["As", 0.375, 0.125, 0.2199], ["As", 0.125, 0.875, 0.2199], ["As", 0.375, 0.625, 0.2199], ["As", 0.625, 0.375, 0.2199], ["As", 0.875, 0.125, 0.2199], ["As", 0.625, 0.875, 0.2199], ["As", 0.875, 0.625, 0.2199], ["Ga", 0.0, 0.25, 0.1759], ["Ga", 0.25, 0.0, 0.1759], ["Ga", 0.0, 0.75, 0.1759], ["Ga", 0.25, 0.5, 0.1759], ["Ga", 0.5, 0.25, 0.1759], ["Ga", 0.75, 0.0, 0.1759], ["Ga", 0.5, 0.75, 0.1759], ["Ga", 0.75, 0.5, 0.1759], ["As", 0.125, 0.125, 0.1319], ["As", 0.375, 0.375, 0.1319], ["As", 0.125, 0.625, 0.1319], ["As", 0.375, 0.875, 0.1319], ["As", 0.625, 0.125, 0.1319], ["As", 0.875, 0.375, 0.1319], ["As", 0.625, 0.625, 0.1319], ["As", 0.875, 0.875, 0.1319], ["Ga", 0.0005, 0.0035, 0.0887], ["Ga", 0.2457, 0.2479, 0.0834], ["Ga", 0.0066, 0.4951, 0.0874], ["Ga", 0.2522, 0.7517, 0.0889], ["Ga", 0.4969, 0.9963, 0.0859], ["Ga", 0.7475, 0.2505, 0.0897], ["Ga", 0.4981, 0.4981, 0.0884], ["Ga", 0.7512, 0.7498, 0.0885], ["As", 0.1146, 0.3757, 0.0355], ["As", 0.3587, 0.1053, 0.0396], ["As", 0.1245, 0.8761, 0.0475], ["As", 0.3807, 0.6298, 0.0451], ["As", 0.61, 0.3582, 0.0458], ["As", 0.8881, 0.1472, 0.0461], ["As", 0.6305, 0.8692, 0.0416], ["As", 0.8794, 0.6235, 0.0465], ["Ga", 0.9449, 0.2954, 0.9882], ["Ga", 0.2188, 0.99, 0.9908], ["Ga", 0.0164, 0.7377, 0.0049], ["Ga", 0.2411, 0.5232, 0.0014], ["Ga", 0.5107, 0.2036, 0.0011], ["Ga", 0.7574, 0.0202, 0.0109], ["Ga", 0.5321, 0.7146, 0.9989], ["Ga", 0.7468, 0.4895, 0.0127], ["O", 0.012, 0.0912, 0.8002], ["O", 0.599, 0.729, 0.7186], ["O", 0.2395, 0.4377, 0.5209], ["Al", 0.2362, 0.9964, 0.4877], ["O", 0.748, 0.6608, 0.5015], ["O", 0.0433, 0.8611, 0.839], ["O", 0.7656, 0.4819, 0.7707], ["Al", 0.4266, 0.6875, 0.5863], ["O", 0.6995, 0.87, 0.557], ["Al", 0.455, 0.1869, 0.894], ["O", 0.7191, 0.2453, 0.4827], ["O", 0.0668, 0.3966, 0.5916], ["O", 0.6708, 0.5217, 0.609], ["Tm", 0.1484, 0.8576, 0.672], ["Al", 0.1797, 0.7668, 0.9473], ["Al", 0.6827, 0.0619, 0.9346], ["O", 0.2489, 0.3598, 0.739], ["O", 0.8877, 0.5791, 0.8361], ["Al", 0.037, 0.3602, 0.6458], ["O", 0.5891, 0.6269, 0.4554], ["O", 0.6093, 0.0025, 0.7605], ["Al", 0.4205, 0.386, 0.9348], ["Tm", 0.5764, 0.5304, 0.742], ["Al", 0.4751, 0.2346, 0.7297], ["Tm", 0.7105, 0.713, 0.5957], ["Tm", 0.6714, 0.139, 0.8304], ["O", 0.822, 0.3983, 0.9738], ["Tm", 0.7915, 0.7915, 0.7035], ["Al", 0.4079, 0.0249, 0.8384], ["O", 0.4382, 0.3054, 0.6815], ["O", 0.1351, 0.7943, 0.5552], ["O", 0.1236, 0.4622, 0.8588], ["O", 0.3265, 0.48, 0.9578], ["O", 0.5179, 0.7075, 0.9398], ["Al", 0.5408, 0.7955, 0.6734], ["O", 0.1978, 0.3094, 0.6577], ["O", 0.8742, 0.3932, 0.6321], ["Tm", 0.2522, 0.428, 0.5915], ["Al", 0.5904, 0.301, 0.6663], ["Al", 0.8885, 0.639, 0.5252], ["O", 0.6853, 0.7485, 0.8492], ["O", 0.0514, 0.7339, 0.6339], ["Al", 0.3061, 0.3958, 0.6886], ["Al", 0.0014, 0.7902, 0.5862], ["O", 0.3333, 0.4965, 0.819], ["O", 0.5658, 0.4358, 0.927], ["Tm", 0.5988, 0.8043, 0.7888], ["O", 0.3071, 0.6061, 0.5682], ["Al", 0.6028, 0.5872, 0.5101], ["Al", 0.2705, 0.8767, 0.7742], ["O", 0.4573, 0.0499, 0.607], ["Tm", 0.7456, 0.3536, 0.9092], ["O", 0.0972, 0.0782, 0.9723], ["Al", 0.7118, 0.0968, 0.7347], ["O", 0.404, 0.5274, 0.7153], ["Al", 0.2887, 0.5841, 0.5143], ["O", 0.7559, 0.3117, 0.8443], ["O", 0.1407, 0.8823, 0.7447], ["O", 0.0439, 0.4897, 0.6761], ["Al", 0.0208, 0.4998, 0.8226], ["O", 0.6279, 0.0987, 0.9844], ["O", 0.1665, 0.1146, 0.4599], ["Al", 0.2659, 0.8771, 0.568], ["Al", 0.4711, 0.9879, 0.7344], ["O", 0.4917, 0.3524, 0.7652], ["Tm", 0.4571, 0.8562, 0.9012], ["O", 0.5656, 0.0296, 0.4859], ["Al", 0.2594, 0.3945, 0.8543], ["O", 0.1489, 0.6499, 0.9821], ["Al", 0.6127, 0.5814, 0.9348], ["Al", 0.8406, 0.9188, 0.5401], ["Al", 0.0061, 0.8404, 0.8981], ["O", 0.9374, 0.9389, 0.5871], ["O", 0.3496, 0.7435, 0.8597], ["O", 0.1043, 0.9111, 0.4804], ["O", 0.3649, 0.3289, 0.8877], ["O", 0.7951, 0.1098, 0.628], ["O", 0.3447, 0.9148, 0.4572], ["O", 0.6532, 0.1201, 0.5525], ["O", 0.1458, 0.7608, 0.8947], ["O", 0.3942, 0.0406, 0.8947], ["O", 0.741, 0.5565, 0.9053], ["Al", 0.6993, 0.1017, 0.5015], ["O", 0.442, 0.7015, 0.6438], ["Al", 0.9715, 0.0804, 0.9414], ["O", 0.9901, 0.7332, 0.7121], ["O", 0.6407, 0.1786, 0.9013], ["O", 0.8632, 0.3994, 0.4621], ["O", 0.2585, 0.287, 0.8148], ["O", 0.5533, 0.6414, 0.5584], ["O", 0.9951, 0.0022, 0.8951], ["Al", 0.366, 0.9952, 0.6434], ["O", 0.6246, 0.2957, 0.6129], ["O", 0.6744, 0.8157, 0.6484], ["O", 0.4501, 0.238, 0.9496], ["Al", 0.7843, 0.3694, 0.5126], ["O", 0.8278, 0.6242, 0.6659], ["O", 0.2466, 0.0508, 0.6717], ["O", 0.0287, 0.8232, 0.9551], ["O", 0.8294, 0.0205, 0.4999], ["O", 0.803, 0.9929, 0.8442], ["O", 0.0012, 0.9722, 0.6703], ["O", 0.9322, 0.8005, 0.52], ["O", 0.283, 0.0028, 0.5375], ["O", 0.2972, 0.5076, 0.6479], ["O", 0.8251, 0.0233, 0.9562], ["Tm", 0.5266, 0.9766, 0.5546], ["O", 0.8128, 0.9853, 0.7227], ["Al", 0.74, 0.8762, 0.8742], ["O", 0.077, 0.1669, 0.7211], ["O", 0.4098, 0.8207, 0.561], ["Al", 0.1133, 0.7062, 0.7474], ["Al", 0.9172, 0.396, 0.5791], ["Al", 0.8102, 0.3444, 0.7936], ["Al", 0.5872, 0.4196, 0.5787], ["Al", 0.7973, 0.6563, 0.8701], ["O", 0.3955, 0.115, 0.7457], ["O", 0.967, 0.3678, 0.7976], ["Al", 0.1466, 0.1651, 0.6718], ["O", 0.8894, 0.6788, 0.5796], ["O", 0.2254, 0.6995, 0.7055], ["O", 0.2275, 0.7011, 0.4847], ["O", 0.6419, 0.9279, 0.9124], ["O", 0.9269, 0.2303, 0.9359], ["Al", 0.3453, 0.3808, 0.7808], ["O", 0.8247, 0.283, 0.5585], ["O", 0.4313, 0.5219, 0.4917], ["Al", 0.2004, 0.8106, 0.8462], ["O", 0.3766, 0.2727, 0.4757], ["O", 0.4372, 0.3829, 0.5652], ["Tm", 0.1074, 0.2518, 0.7776], ["Al", 0.7627, 0.4871, 0.6516], ["O", 0.4843, 0.1625, 0.8382], ["O", 0.2719, 0.9491, 0.8235], ["O", 0.024, 0.1883, 0.6377], ["O", 0.0255, 0.5997, 0.7775], ["O", 0.7837, 0.7332, 0.7675], ["Al", 0.9876, 0.6288, 0.6689], ["O", 0.6491, 0.5992, 0.9879], ["O", 0.2291, 0.7286, 0.7944], ["Al", 0.3661, 0.648, 0.8163], ["O", 0.6602, 0.4278, 0.6873], ["Al", 0.0813, 0.7683, 0.5027], ["O", 0.2906, 0.871, 0.957], ["Al", 0.3837, 0.3778, 0.5133], ["Al", 0.3396, 0.6235, 0.6797], ["Al", 0.9352, 0.0549, 0.6298], ["O", 0.0107, 0.6214, 0.4878], ["Al", 0.7295, 0.1932, 0.591], ["O", 0.5036, 0.6431, 0.7928], ["Al", 0.8596, 0.6066, 0.7805], ["O", 0.5239, 0.9208, 0.8387], ["O", 0.7608, 0.2037, 0.7724], ["Tm", 0.993, 0.0091, 0.7377], ["O", 0.4146, 0.8667, 0.7605], ["O", 0.878, 0.4837, 0.5367], ["Al", 0.9665, 0.9996, 0.8402], ["O", 0.4625, 0.9293, 0.6829], ["O", 0.2687, 0.8829, 0.622], ["O", 0.8614, 0.7851, 0.893], ["O", 0.6129, 0.1856, 0.7044], ["O", 0.6445, 0.4397, 0.5259]]}, "definitions": "The barrier for holes is the channel's valence edge less the insulator's, and that for electrons is the insulator's conduction edge less the channel's. By our own rule, the glass's valence edge passes over one filled level for every 20 anions, which in oxides usually puts it 0.2 to 0.7 eV under the highest, and with nitrogen can put it further. Its conduction edge passes over up to as many empty levels that are spread over fewer than ten atoms.", "run_times": ["r²SCAN and HSE06 on the channel's crystal in our DFT code (8 atoms): 46 s on 16 vCPUs (Intel Xeon).", "melt, quench and vibrations of the glass with PET-MAD, 6 runs (115 atoms): 1,671 to 4,389 s each on 4 vCPUs (AMD EPYC, Intel Xeon).", "r²SCAN relaxation of the glass in our DFT code, 6 runs (115 atoms): 148 to 397 s each on 16 vCPUs (AMD EPYC, Intel Xeon).", "levels of the glass in our DFT code, once with HSE06 and twice with dielectric-dependent PBE0, 6 runs (115 atoms): 189 to 371 s each on 16 vCPUs (AMD EPYC, Intel Xeon).", "melt and quench of the insulator on the channel with PET-MAD, 10 runs (250 atoms): 605 to 2,055 s each on 16 vCPUs (AMD EPYC, Intel Xeon).", "r²SCAN relaxation of the stack in our DFT code, 10 runs (250 atoms): 221 to 804 s each on 16 vCPUs (AMD EPYC, Intel Xeon)."]}